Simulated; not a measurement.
{"formula": "ThSe2Br2", "space_group": "C2/m", "property": "refractive index and optical absorption", "method": {"name": "r²SCAN+rVV10 by independent particles, moved to HSE06's gap, without excitons, local fields, phonons or spin–orbit coupling", "program": "dft", "known_error": "In our tests on 54 crystals with direct gaps over 1.2 eV, it missed the refractive index measured below the gap by 3% on average, while Abbe numbers were about a quarter too high, and absorption near the edge was often only half the measured."}, "notes": ["Local fields would lower the index and the absorption most for light polarised perpendicular to its layers. In our tests on four layered semiconductors, that index less the one within the layers was 0.2 to 0.6 too high, so a large birefringence may be half the real one, and a small one many times too small or of the wrong sign.", "The onsets share the error of HSE06's gap. In our tests on 150 semiconductors to which it gave 1 to 4 eV, HSE06 missed the measured gap by 0.3 eV on average, and was up to about 1 eV too narrow in ionic ones.", "Coordinates of k are in the reciprocal axes of the conventional cell.", "The remaining notes are on the crystal's structure and ground state.", "The gap in r²SCAN+rVV10 is typically 20 to 30% too narrow, by our tests."], "caution": "Some of these results are doubtful; see the notes after them.", "structure": {"cell": {"a": 7.148, "b": 13.577, "c": 7.114, "beta": 110.79}, "sites": [["Th", "4g", 0, 0.1444, 0], ["Se", "4i", 0.138, 0, 0.3371], ["Se", "4i", 0.3347, 0, 0.1311], ["Br", "8j", 0.2678, 0.2939, 0.2545]], "relaxed_in": "r²SCAN+rVV10", "starting_structure": "a calculated one from the Alexandria database"}, "values": {"refractive_index_at_long_wavelengths": 2.22, "electronic_permittivity": 4.92, "refractive_index_at_589_nm": 2.33, "refractive_index_at_589_nm_by_polarisation": {"at 53° from c": 2.2, "along b": 2.28, "at 32° from a": 2.5}, "birefringence_at_long_wavelengths": 0.238, "birefringence_at_589_nm": 0.291, "abbe_number": null, "onset_of_direct_absorption_at_1_per_μm_eV": 2.8, "onset_above_band_gap_eV": 0.51, "onset_of_direct_absorption_at_10_per_μm_eV": 4.05, "direct_absorption_at_589_nm_per_μm": 0, "efficiency_of_an_ideal_solar_cell_0.5_μm_thick_by_direct_absorption_percent": 8.0}, "ground_state": {"method": "r²SCAN+rVV10", "program": "dft", "energy_above_hull_meV_per_atom": 14, "magnetic_order": "none"}, "notes_on_the_results": {"notes": ["Every transition is moved up by 0.65 eV, which makes the least direct gap 2.33 eV, as in HSE06. The band gap in HSE06 is 2.29 eV, and without phonons nothing is absorbed between the two.", "The transition across r²SCAN+rVV10's least direct gap, at a point near k = (0.5, 0, −0.5), is weak: its Kane energy 2|p|²/m is 0.06 eV, as a mean over polarisations. The first transition at that point whose mean Kane energy is 1 eV or more lies 2.54 eV higher.", "Direct absorption that is under 1 per μm, but can still matter in a thick piece, begins at the least direct gap of 2.33 eV.", "Some polarisation reaches 1 per μm at 2.36 eV, but from 2.50 to 2.77 eV none does, and only at 3.57 eV do they all. The first polarisation lies at 47° from a and the last at 52° from a, 6° apart. In between, the strongest absorption falls back to 0.60 per μm, at 2.73 eV.", "Up to 9 eV, the mean ε₂, smoothed by 0.1 eV, has peaks of 6.5 at 5.5 eV and 8.1 at 6.5 eV.", "The mean index rises by 0.0957 from 656 to 486 nm, for an Abbe number of 13.9, which doesn't count, since the crystal absorbs at or near those wavelengths.", "Sunlight (AM1.5G) offers 9.1 mA/cm² above the band gap of 2.29 eV, of which a film 500 nm thick on a mirror, with no reflection at its front, absorbs 4.4. With only the radiative loss of a perfect absorber with that gap, a film's efficiency would be 8.0%.", "A weaker band lies below the main absorption, and the onset at 1 per μm may be either's.", "The remaining notes are on the crystal's structure and ground state.", "The crystal's relaxation moved far from the starting structure."]}, "run_times": {"this_property": ["HSE06 single point with band energies (10 atoms, 36 k-points, bands at 6 k-points): 34 s on 16 vCPUs (Intel Xeon).", "r²SCAN+rVV10 single point with independent-particle optics (10 atoms, 48 k-points, 139 bands, k·p interpolation between the k-points): 2.1 min on 4 vCPUs (Intel Xeon).", "r²SCAN+rVV10 single point with independent-particle optics (10 atoms, 48 k-points, 1 k-point for the optics, 44 empty bands): 63 s on 4 vCPUs (Intel Xeon).", "Together these used 22 vCPU-minutes."]}}